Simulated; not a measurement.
{"series": "an adatom's exchange into the top layer, as the crystal changes (dopant: Al; face: (001)-2×1; cover: none; strain: that of growth on Si)", "what_changes": "the crystal", "about": "These values are gathered from the members' own records, and the series may have further members that aren't given here. A pair of members is compared in the methods that have both. The methods disagree on it if two put it in opposite orders, each by more than any stated margin, and it's otherwise too close to tell if one is within that margin. Signs are counted likewise. A percentage is null where the mean size is within the margin. Agreement between methods doesn't show that they're right.", "quantities": [{"quantity": "the barrier from the lowest earlier minimum on the surface to the saddle, in eV", "methods_and_checks": ["Plane-wave PAW DFT on slabs in the DFT code, with no zero-point terms. A learned potential proposed the structures, r²SCAN+rVV10 converged them, and any other method is a single point on those. This sort of step hasn't been checked against measurements. Where 17 of our saddles' energies from the gas were set against experiments, mostly for small molecules on silicon and metals, r²SCAN+rVV10 was off by 0.38 eV on average (70% of their mean size), and too low in 16. On the same structures the error was 0.30 eV (55%) in rev-vdW-DF2, 0.28 eV (51%) in RPBE. RPBE has no dispersion term, so can put a state that dispersion binds, as it does a large adsorbed molecule, far too high. The methods' agreement is therefore also counted without it."], "members": [{"member": "Si", "note": "No path was found."}, {"member": "Si₀.₅Ge₀.₅", "note": "Its own record lists a doubt. ", "r²SCAN+rVV10": 1.37, "HSE06-D3(BJ)": 1.3, "rev-vdW-DF2": 1.1, "RPBE": 1.09}, {"member": "Si₀.₇₅Ge₀.₂₅", "note": "Its own record lists a doubt. ", "r²SCAN+rVV10": 1.37, "HSE06-D3(BJ)": 1.25, "rev-vdW-DF2": 1.24, "RPBE": 1.29}], "agreement": {"margin": 0.03, "all methods but RPBE": {"on_each_member's_sign": {"agree": 2, "disagree": 0}, "on_each_pair's_order": {"agree": 0, "disagree": 1}}, "all methods": {"on_each_member's_sign": {"agree": 2, "disagree": 0}, "on_each_pair's_order": {"agree": 0, "disagree": 1}}, "HSE06-D3(BJ) against r²SCAN+rVV10": {"on_each_member's_sign": {"agree": 2, "disagree": 0}, "on_each_pair's_order": {"agree": 0, "disagree": 0, "too_close_to_tell": 1}, "mean_difference": -0.095, "mean_absolute_difference_as_percent_of_the_mean_size": 6.9, "mean_absolute_difference_in_changes_between_members_as_percent_of_their_mean_size": null}, "rev-vdW-DF2 against r²SCAN+rVV10": {"on_each_member's_sign": {"agree": 2, "disagree": 0}, "on_each_pair's_order": {"agree": 0, "disagree": 0, "too_close_to_tell": 1}, "mean_difference": -0.2, "mean_absolute_difference_as_percent_of_the_mean_size": 14.6, "mean_absolute_difference_in_changes_between_members_as_percent_of_their_mean_size": null}, "RPBE against r²SCAN+rVV10": {"on_each_member's_sign": {"agree": 2, "disagree": 0}, "on_each_pair's_order": {"agree": 0, "disagree": 0, "too_close_to_tell": 1}, "mean_difference": -0.18, "mean_absolute_difference_as_percent_of_the_mean_size": 13.1, "mean_absolute_difference_in_changes_between_members_as_percent_of_their_mean_size": null}}}, {"quantity": "the largest rise on the whole way from the reactants to the products, any desorption included, in eV", "methods_and_checks": ["Plane-wave PAW DFT on slabs in the DFT code, with no zero-point terms. A learned potential proposed the structures, r²SCAN+rVV10 converged them, and any other method is a single point on those. This sort of step hasn't been checked against measurements. Where 17 of our saddles' energies from the gas were set against experiments, mostly for small molecules on silicon and metals, r²SCAN+rVV10 was off by 0.38 eV on average (70% of their mean size), and too low in 16. On the same structures the error was 0.30 eV (55%) in rev-vdW-DF2, 0.28 eV (51%) in RPBE. RPBE has no dispersion term, so can put a state that dispersion binds, as it does a large adsorbed molecule, far too high. The methods' agreement is therefore also counted without it."], "members": [{"member": "Si", "note": "No path was found."}, {"member": "Si₀.₅Ge₀.₅", "note": "Its own record lists a doubt. ", "r²SCAN+rVV10": 1.37, "HSE06-D3(BJ)": 1.3, "rev-vdW-DF2": 1.1, "RPBE": 1.09}, {"member": "Si₀.₇₅Ge₀.₂₅", "note": "Its own record lists a doubt. ", "r²SCAN+rVV10": 1.37, "HSE06-D3(BJ)": 1.25, "rev-vdW-DF2": 1.24, "RPBE": 1.29}], "agreement": {"margin": 0.03, "all methods but RPBE": {"on_each_member's_sign": {"agree": 2, "disagree": 0}, "on_each_pair's_order": {"agree": 0, "disagree": 1}}, "all methods": {"on_each_member's_sign": {"agree": 2, "disagree": 0}, "on_each_pair's_order": {"agree": 0, "disagree": 1}}, "HSE06-D3(BJ) against r²SCAN+rVV10": {"on_each_member's_sign": {"agree": 2, "disagree": 0}, "on_each_pair's_order": {"agree": 0, "disagree": 0, "too_close_to_tell": 1}, "mean_difference": -0.095, "mean_absolute_difference_as_percent_of_the_mean_size": 6.9, "mean_absolute_difference_in_changes_between_members_as_percent_of_their_mean_size": null}, "rev-vdW-DF2 against r²SCAN+rVV10": {"on_each_member's_sign": {"agree": 2, "disagree": 0}, "on_each_pair's_order": {"agree": 0, "disagree": 0, "too_close_to_tell": 1}, "mean_difference": -0.2, "mean_absolute_difference_as_percent_of_the_mean_size": 14.6, "mean_absolute_difference_in_changes_between_members_as_percent_of_their_mean_size": null}, "RPBE against r²SCAN+rVV10": {"on_each_member's_sign": {"agree": 2, "disagree": 0}, "on_each_pair's_order": {"agree": 0, "disagree": 0, "too_close_to_tell": 1}, "mean_difference": -0.18, "mean_absolute_difference_as_percent_of_the_mean_size": 13.1, "mean_absolute_difference_in_changes_between_members_as_percent_of_their_mean_size": null}}}, {"quantity": "the reaction energy, in eV", "methods_and_checks": ["Plane-wave PAW DFT on slabs in the DFT code, with no zero-point terms. A learned potential proposed the structures, r²SCAN+rVV10 converged them, and any other method is a single point on those. This sort of step hasn't been checked against measurements. Where 17 of our saddles' energies from the gas were set against experiments, mostly for small molecules on silicon and metals, r²SCAN+rVV10 was off by 0.38 eV on average (70% of their mean size), and too low in 16. On the same structures the error was 0.30 eV (55%) in rev-vdW-DF2, 0.28 eV (51%) in RPBE. RPBE has no dispersion term, so can put a state that dispersion binds, as it does a large adsorbed molecule, far too high. The methods' agreement is therefore also counted without it."], "members": [{"member": "Si", "note": "Its own record lists a doubt. ", "r²SCAN+rVV10": -0.1, "HSE06-D3(BJ)": -0.12, "rev-vdW-DF2": 0.01, "RPBE": 0.01}, {"member": "Si₀.₅Ge₀.₅", "note": "Its own record lists a doubt. ", "r²SCAN+rVV10": 0.23, "HSE06-D3(BJ)": 0.27, "rev-vdW-DF2": 0.21, "RPBE": 0.21}, {"member": "Si₀.₇₅Ge₀.₂₅", "note": "Its own record lists a doubt. ", "r²SCAN+rVV10": -0.07, "HSE06-D3(BJ)": -0.09, "rev-vdW-DF2": 0.04, "RPBE": 0.02}], "agreement": {"margin": 0.03, "all methods but RPBE": {"on_each_member's_sign": {"agree": 1, "disagree": 1, "too_close_to_tell": 1}, "on_each_pair's_order": {"agree": 2, "disagree": 0, "too_close_to_tell": 1}}, "all methods": {"on_each_member's_sign": {"agree": 1, "disagree": 1, "too_close_to_tell": 1}, "on_each_pair's_order": {"agree": 2, "disagree": 0, "too_close_to_tell": 1}}, "HSE06-D3(BJ) against r²SCAN+rVV10": {"on_each_member's_sign": {"agree": 3, "disagree": 0}, "on_each_pair's_order": {"agree": 2, "disagree": 0, "too_close_to_tell": 1}, "mean_difference": 0.0, "mean_absolute_difference_as_percent_of_the_mean_size": 20.0, "mean_absolute_difference_in_changes_between_members_as_percent_of_their_mean_size": 18.2}, "rev-vdW-DF2 against r²SCAN+rVV10": {"on_each_member's_sign": {"agree": 1, "disagree": 1, "too_close_to_tell": 1}, "on_each_pair's_order": {"agree": 2, "disagree": 0, "too_close_to_tell": 1}, "mean_difference": 0.0667, "mean_absolute_difference_as_percent_of_the_mean_size": 60.0, "mean_absolute_difference_in_changes_between_members_as_percent_of_their_mean_size": 39.4}, "RPBE against r²SCAN+rVV10": {"on_each_member's_sign": {"agree": 1, "disagree": 0, "too_close_to_tell": 2}, "on_each_pair's_order": {"agree": 2, "disagree": 0, "too_close_to_tell": 1}, "mean_difference": 0.06, "mean_absolute_difference_as_percent_of_the_mean_size": 55.0, "mean_absolute_difference_in_changes_between_members_as_percent_of_their_mean_size": 39.4}}}]}